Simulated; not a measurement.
{"formula": "Mg2RhGe", "space_group": "P6_3/mmc", "property": "plasma frequency and Fermi velocity", "method": {"name": "r²SCAN", "program": "The DFT code and BoltzTraP2 26.3.1", "known_error": "In our tests on 28 metals, its plasma frequencies missed the measured ones by 13% in the median and were mostly too high, most of all in the magnets Fe and FeSn, at 1.7 and 2.6 times the measured."}, "notes": ["BoltzTraP2 interpolated the bands from 728 irreducible k-points. The sums over the Fermi surface are at 300 K, without spin–orbit coupling. The plasma frequency is Drude's, unscreened. All electrons are taken to have one mean free path λ, which isn't calculated. Correlations that make electrons heavier are left out."], "values": {"plasma_frequency_eV": 5.15, "rms_fermi_velocity_1e5_m_per_s": 8.56, "resistivity_times_mean_free_path_1e-16_ohm_m2": 16.9, "lowest_plasma_frequency_eV": 1.48, "highest_plasma_frequency_eV": 6.22, "resistivity_times_mean_free_path_along_best_axis_1e-16_ohm_m2": 11.8, "resistivity_times_mean_free_path_along_worst_axis_1e-16_ohm_m2": 115}, "structure": {"cell": {"a": 4.268, "c": 8.779}, "sites": [["Mg", "4f", "1/3", "2/3", 0.5838], ["Rh", "2c", "1/3", "2/3", 0.25], ["Ge", "2b", 0, 0, 0.25]], "relaxed_in": "r²SCAN", "starting_structure": "a calculated one from the Open Quantum Materials Database"}, "ground_state": {"method": "r²SCAN", "program": "dft", "energy_above_hull_meV_per_atom": 0, "magnetic_order": "none"}, "notes_on_the_results": {"notes": ["The plasma frequency is 6.22 eV in the ab plane and 1.48 along c, with a root mean square of 5.15. On their own k-mesh, these sums have 0.24 states per eV and atom at the Fermi level.", "The resistivity times λ is 11.8 × 10⁻¹⁶ Ω m² in the ab plane and 115 along c, with a harmonic mean of 16.9."]}, "run_times": {"this_property": ["r²SCAN single point with band energies, 2 runs (8 atoms, 405 k-points): 9 s (bands at 64 k-points) and 16 s (bands at 135 k-points) on 4 vCPUs (AMD EPYC).", "r²SCAN single point with band energies, 5 runs (8 atoms, 405 k-points): from 10 s (bands at 312 k-points) to 14 s (bands at 320 k-points) on 16 vCPUs (AMD EPYC), summing to 59 s.", "BoltzTraP2, band interpolation and Boltzmann transport, 4 runs (8 atoms, 5 bands): from 7 s (312 irreducible k-points) to 12 s (728 irreducible k-points) on 4 vCPUs (AMD EPYC), summing to 36 s.", "Together these used 20 vCPU-minutes."]}}